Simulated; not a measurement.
{"formula": "Na2ZnNiF6", "space_group": "P2_1/c", "property": "relaxed structure and formation energy", "method": {"name": "r²SCAN+U (U = 2.4 eV on Ni)", "program": "dft", "known_error": "On oxides and halides with a U in our tests, it missed measured formation enthalpies by 0.03 eV per atom and volumes by 1% on average. Its competing phases and elements may have used any of our builds. Put on one zero, their energies agreed within 0.13 meV per atom in nine of ten, but about one magnetic run in fifty ended in another state."}, "notes": ["A learned potential took the relaxation's first steps, and DFT finished it. No distortion of lower symmetry was looked for, except any that an order of spins or orbitals brings, so the crystal may be unstable against one.", "The hull is built from a list of measured and predicted phases of these elements, in the same method. Most of those were relaxed by a learned potential and then loosely by DFT, which in a few left the potential's cell as it was.", "The energies of the metals with a U, and of O₂, F₂ and Cl₂, each have a shift that is fitted to measured formation enthalpies.", "In our tests on fluorides of Cr and Co, the method favoured the metal's higher valence by about 0.2 eV per metal atom, which bears on the energy above the hull.", "A label such as F1 counts that element's sites, in the structure's order.", "The formation energy is relative to bcc Na, hcp Zn, Ni's fitted energy and F₂'s fitted energy.", "Our list of phases has no other structure of this formula, so none was compared.", "In our tests on five chlorides and bromides, the gap in r²SCAN with a U was up to 1.5 eV too narrow. We have tested no fluoride, whose gap may be several eV too narrow.", "r²SCAN+U can choose the wrong magnetic order, or give one to a crystal that really has none."], "structure": {"cell": {"a": 5.346, "b": 5.561, "c": 9.355, "beta": 124.76}, "sites": [["Na", "4e", 0.2679, 0.0614, 0.7501], ["Zn", "2a", 0, 0, 0], ["Ni", "2d", 0.5, 0, 0.5], ["F", "4e", 0.1442, 0.0374, 0.2513], ["F", "4e", 0.2524, 0.6989, 0.0555], ["F", "4e", 0.3616, 0.201, 0.056]], "relaxed_in": "r²SCAN+U (U = 2.4 eV on Ni)", "before_relaxation": {"source": "a calculated one from the Alexandria database", "space_group": "P2_1/c", "cell": {"a": 5.439, "b": 5.637, "c": 9.521, "beta": 124.74}, "sites": [["Na", "4e", 0.2659, 0.0574, 0.7502], ["Zn", "2a", 0, 0, 0], ["Ni", "2d", 0.5, 0, 0.5], ["F", "4e", 0.1469, 0.0375, 0.2523], ["F", "4e", 0.2536, 0.6987, 0.0549], ["F", "4e", 0.3611, 0.2022, 0.0555]]}}, "values": {"formation_energy_eV_per_atom": -2.695, "energy_above_hull_meV_per_atom": 2, "band_gap_eV": 4.88, "gap_is_direct": true, "least_direct_gap_eV": 4.88, "density_g_per_cm3": 4.13, "volume_Å3_per_atom": 11.42, "magnetic_order": "antiferromagnetic", "kind_of_order_is_decided_in_this_method": true, "net_moment_μB_per_formula_unit": 0.0, "dimensions_of_bonding": 3, "is_polar": false, "nearest_neighbours_Å": {"Ni–F": 2.01, "Zn–F": 2.02, "Na–F": 2.26}, "neighbours": {"Na": "8 F at 2.26 to 2.73 Å [1 more F at 3.20 Å]", "Zn": "6 F (4 at 2.02 and 2 at 2.03 Å) [ZnF₆ octahedron]", "Ni": "6 F at 2.01 Å [NiF₆ octahedron]", "F1": "1 Ni at 2.01 Å, 1 Zn at 2.02 Å and 2 Na at 2.26 and 2.33 Å", "F2": "1 Ni at 2.01 Å, 1 Zn at 2.02 Å (Ni–F–Zn 146°) and 3 Na (1 at 2.29, 1 at 2.52 and 1 at 2.73 Å)", "F3": "1 Ni at 2.01 Å, 1 Zn at 2.03 Å (Ni–F–Zn 146°) and 3 Na (1 at 2.29, 1 at 2.52 and 1 at 2.72 Å)"}, "shortest_distances_of_other_pairs_Å": {"Na–Ni": 3.11, "Na–Zn": 3.11, "Na–Na": 3.73, "Zn–Ni": 3.84}, "lowest_mixture_of_other_formulas": [{"formula": "NaNiF3", "space_group": "Pnma", "share_of_atoms": 0.5, "formation_energy_eV_per_atom": -2.61, "structure_is_from": "the Materials Project"}, {"formula": "NaZnF3", "space_group": "Pnma", "share_of_atoms": 0.5, "formation_energy_eV_per_atom": -2.783, "structure_is_from": "the Materials Project"}], "energy_above_that_mixture_meV_per_atom": 2}, "notes_on_the_results": {"notes": ["Through its 8 F, Na shares faces with 1 Zn and 1 Ni, edges with 4 Na, 2 Zn and 2 Ni, and corners with 6 Na, 1 Zn and 1 Ni. Through its 6 F, Zn shares faces with 2 Na, edges with 4 Na, and corners with 2 Na and 6 Ni. Through its 6 F, Ni shares faces with 2 Na, edges with 4 Na, and corners with 2 Na and 6 Zn.", "Occupations of the d shells' natural orbitals, out of 1 for each spin, with U = 2.4 eV on Ni: Ni, majority 1.00 × 5 and minority 1.00 × 3, 0.10 × 2.", "The band gap is direct, at Γ."]}, "run_times": {"relaxation_and_ground_state": ["The learned potential PET-OMat, first guess at the structure, which DFT may not use (20 atoms): 13 s on 4 vCPUs (AMD EPYC).", "r²SCAN+U single point, 6 runs (20 atoms): from 9 s (36 k-points, light settings) to 25 s (36 k-points, spin-polarised) on 4 vCPUs, summing to 81 s.", "r²SCAN+U single point, 9 runs (spin-polarised): from 6 s (20 atoms, 36 k-points, light settings) to 22 s (20 atoms, 180 k-points) on 16 vCPUs (AMD EPYC), summing to 1.7 min.", "r²SCAN+U relaxation (20 atoms, 36 k-points, spin-polarised, 5 steps): 9 s on 16 vCPUs (AMD EPYC).", "r²SCAN+U single point with band energies, 2 runs (20 atoms, 180 k-points, spin-polarised): 23 s (bands at 8 k-points) and 32 s (bands at 152 k-points) on 16 vCPUs.", "Together these used 51 vCPU-minutes."]}}